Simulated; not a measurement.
{"formula": "FeF3", "space_group": "R-3c", "property": "orbital make-up of the electronic states", "method": {"name": "r²SCAN+U (U = 2.5 eV on Fe), with Löwdin's projections of the states", "program": "our DFT code", "known_error": "In our tests on eleven compounds of Cr to Ni, VASP's U, which acts on other orbitals than our DFT code's, gave the d states 1 to 9 points more of the valence edge, in one made the lowest empty state another band's, and moved the d states' centre up by up to 0.4 eV and the anion's p down by up to 0.6 in the five where those were compared, while another choice of orbitals often changes a share by 10 to 60% of itself."}, "notes": ["Our DFT code projects the states on free atoms' orbitals, made orthogonal by Löwdin's method, and our own script averages over energy, so counts and shares are approximate.", "A shell's centre is the mean energy of the middle 80% of its filled states, over all its element's atoms, and its marks are the means around their 10% and 90% points. Its count includes its share of the bonds, so a formally empty shell has one too.", "What a shell has below the lowest energy that is counted, as in the 2s bands of N, O and F, is left out, so its count can be short.", "Energies are from the valence-band top, and states are counted down to −12 eV. A shell may have gaps between its marks, so its centre is a mean and needn't be a level. Weight in a distant band can pull a mark far out, and the centre too.", "The U lowers the filled states of the shell that it acts on and raises the empty ones, so these figures depend on its size.", "The shares of the highest filled and the lowest empty state are means over any states that are degenerate with them. Those within 0.3 eV can differ, since a flatter band nearby can outweigh that state.", "The rest of the states lies in shells that aren't named, such as most elements' outer s, or in no orbital, as between the atoms. Most metals' empty p shells aren't projected on, so their neighbours' counts and shares take in part of that weight.", "The remaining notes are on the crystal's structure and ground state.", "In our tests on five chlorides and bromides, the gap in r²SCAN with a U was up to 1.5 eV too narrow. We have tested no fluoride, whose gap may be several eV too narrow.", "r²SCAN+U can choose the wrong magnetic order, or give one to a crystal that really has none."], "structure": {"cell": {"a": 5.147, "c": 13.417}, "sites": [["Fe", "6b", 0, 0, 0], ["F", "18e", 0.3977, 0, 0.25]], "relaxed_in": "r²SCAN+U (U = 2.5 eV on Fe)", "starting_structure": "a measured one from the Crystallography Open Database"}, "values": {"filled_shells": {"Fe 3d": {"electrons_per_atom": 5.5, "centre_eV": -4.73, "lower_mark_eV": -6.2, "upper_mark_eV": -0.9}, "F 2p": {"electrons_per_atom": 5.7, "centre_eV": -1.96, "lower_mark_eV": -4.6, "upper_mark_eV": -0.6}}, "shares_within_0.3_eV_of_the_valence_band_top_percent": {"F 2p": 74, "Fe 3d": 24, "the rest": 2}, "shares_within_0.3_eV_of_the_conduction_band_bottom_percent": {"Fe 3d": 92, "F 2p": 7}, "shares_of_the_highest_filled_state_percent": {"F 2p": 74, "Fe 3d": 24, "the rest": 2}, "shares_of_the_lowest_empty_state_percent": {"Fe 3d": 93, "F 2p": 6, "the rest": 1}}, "ground_state": {"method": "r²SCAN+U", "program": "our DFT code", "energy_above_hull_meV_per_atom": 0, "magnetic_order": "antiferromagnetic"}, "run_times": {"this_property": ["Our DFT code, r²SCAN+U single point with density of states (8 atoms, 6×6×6 k-mesh, 13×13×13 k-mesh for the density of states, spin-polarised): 13 s on 16 vCPUs (AMD EPYC)."]}}